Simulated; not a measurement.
{"film": "amorphous GeO₂", "guest": "Bi", "charge": "+1", "method": "Plane-wave PAW DFT in our DFT code, at Γ, in fixed periodic cells with one added atom of the guest. Many starts were proposed by a learned potential, and r²SCAN found every structure here, with a cutoff of 330 eV, coarse grids and a held total spin. Energies are single points at those structures, with a free spin and the program's search for lower electronic states, in r²SCAN, r²SCAN+rVV10 and PBEsol at 570 eV, and in HSE06 and DD-PBE0 at 510 eV. (The cutoffs are smooth, and the program's warnings quote their upper ends, 10% higher.) Another method may prefer another site, spin or path than r²SCAN's. DD-PBE0 is PBE0 with 1/ε∞ of exact exchange, here 0.4. A full shell with a wide gap was tested for a magnetic state only in r²SCAN. There is no spin–orbit coupling, and no thermal or zero-point term. A cell's highest filled and lowest empty Kohn–Sham levels are given where they lie at the guest, shifted for its images, which can put them outside the gap.", "cells": "The film is modelled by 6 periodic cells, with no surface, which were chosen from 11 for a low energy and a wide gap. First the learned potential PET-MAD-S 1.6 quenched them from the melt at a median rate of about 60 K/ps, with springs to keep hot anions from pairing. r²SCAN, in an earlier build of our DFT code, then aged each by keeping whichever of over 100 local disturbances lowered it, and r²SCAN+rVV10 relaxed it to zero stress. This record uses 2 of them.", "check_against_measurements": "This film and charge haven't been checked. In the method's main check, which it missed, singly charged ions' barriers in SiO₂ and As₂Se₃ were about a quarter too low. Six looser comparisons were from 56% too low to 31% too high, and four disputed or doubtful measurements were missed by factors of 2 to 9.", "known_errors": "Cells' barriers scatter by a median 21% of their mean. A missed chain leaves a barrier too high, and a missed site too low. Searched twice as hard from another seed, 11 barriers under 2.8 eV moved by a mean of 7% (37% at worst). Higher ones are usually too high: 11 moved by a mean of 12% (39% at worst), mostly downwards. The RPA, at r²SCAN's structures, differed from 113 full shells' barriers by a mean of 4%, and VASP's r²SCAN from 14 barriers by 1%. In cells four times as large, 9 barriers at charge +1 moved by a mean of 1.4%, and 3 other saddles weren't found again. Real films have rarer and deeper traps, and other defects, than a few small cells do.", "film_alone": {"atoms_in_a_cell": {"Ge": 36, "O": 72}, "density_g_per_cm3": 3.45, "r²SCAN_permittivity_at_Γ_as_a_median_of_three_cells": {"static": 5.12, "optical": 2.5}, "gap_at_Γ_eV": {"r²SCAN": 4.08, "r²SCAN+rVV10": 4.04, "PBEsol": 3.39, "HSE06": 5.33, "DD-PBE0": 7.73}}, "definitions": "A cell's barrier is the highest top on the lowest chain of hops found that takes the guest from its lowest site to a site at least 10 Å away, and counts from the lowest site. The search, in r²SCAN, pulled the guest from the low sites in many directions, ran elastic bands between some of them, converged the saddles that mattered, and relaxed to both sides of each. The other methods were run only at the first site and r²SCAN's one or two highest tops, so they can miss their own highest. It's that atom's own barrier, with no field and no other defect. The charge is the whole cell's, and the barrier has no correction for its images. The film's strain energy is that of its atoms as they stand, with the guest taken away, over the untouched film. Its lasting change compares the last site with the first, each emptied and relaxed. Two of the film's atoms count as bonded up to 0.33 Å over their covalent radii's sum, unless both are Si, Ge, B or P and they share two or more N, O or C neighbours. A bond is listed as broken or made only if their distance also changes by over 0.5 Å, and a metal's contacts with metals, Si or Ge aren't listed.", "this_charge's_mean_energy_over_the_stablest_at_mid-gap_eV": {"r²SCAN": 0.0, "HSE06": 0.0}, "mean_barrier_eV": {"r²SCAN": 3.37, "r²SCAN+rVV10": 3.37, "PBEsol": 3.24, "HSE06": 3.39, "DD-PBE0": 3.52}, "methods_spread_percent_of_r²SCAN's": 8, "methods_agree_on_the_cells'_order": true, "rates": {"about": "log₁₀ of the rate a second of such a move, from each method's mean barrier, with an assumed prefactor of 10¹³ a second, no field, and the film and the charge unchanged. An error of 0.2 eV is 1.5 powers of ten at 400 °C.", "100 °C": {"r²SCAN": -32.5, "r²SCAN+rVV10": -32.5, "PBEsol": -30.8, "HSE06": -32.8, "DD-PBE0": -34.5, "r²SCAN's_slowest_and_fastest_cells": [-40.3, -24.8]}, "400 °C": {"r²SCAN": -12.2, "r²SCAN+rVV10": -12.2, "PBEsol": -11.3, "HSE06": -12.4, "DD-PBE0": -13.4, "r²SCAN's_slowest_and_fastest_cells": [-16.5, -7.9]}}, "by_cell": {"cell 1": {"search": "7 paths that a learned potential proposed, 408 pulls (165 of them drawing together atoms of the film that had lost a bond) and 10 bands met 267 sites and 42 converged saddles, in 22,152 force calls, of which the last 7,666 gained little or nothing.", "barrier_eV": {"r²SCAN": 3.94, "r²SCAN+rVV10": 3.96, "PBEsol": 3.62, "HSE06": 4.04, "DD-PBE0": 4.47}, "r²SCAN": {"lowest_site": {"film's_bonds_changed": {"broken": {"Ge–O": 5}, "made": {"Ge–O": 4}}, "neighbours_Å": "O 2.01, O 2.17, O 2.23", "guest's_Bader_charge_e": 2.03, "cell's_moment_μB": 0, "highest_filled_level": {"over_the_film's_valence_edge_eV": 0.12, "share_on_the_guest": 0.02}, "film's_strain_energy_eV": 4.86, "atoms_within_3.6_Å_of_the_guest_xyz": "O -0.93 0.22 1.77; O 0.53 -2.06 0.45; O 2.15 0.00 0.59; O 0.75 3.07 0.37; O 2.30 -1.73 -1.56; Ge 2.54 -2.07 0.21; Ge 3.36 0.99 -0.27; O -2.42 -2.29 -1.25; O 2.85 1.00 -1.94"}, "highest_top": {"distance_from_the_lowest_site_Å": 7.8, "film's_bonds_changed_since_then": {"broken": {"Ge–O": 3}, "made": {"Ge–O": 2}}, "neighbours_Å": "O 2.02, O 2.21, O 2.22", "guest's_Bader_charge_e": 2.0, "cell's_moment_μB": 0, "film's_strain_energy_eV": 8.52, "atoms_within_3.6_Å_of_the_guest_xyz": "O 1.01 -1.66 -0.57; O 1.95 1.03 0.12; O 0.35 -0.76 2.06; O -2.06 -1.53 1.13; Ge -0.89 -2.33 2.04; O 0.97 2.61 -1.95; Ge 2.65 -2.18 -0.27; Ge 2.47 1.89 -1.48; Ge 3.24 0.49 1.36"}, "hops": [{"top_eV": 1.87, "top_is": "the highest point of a pull or a band, as no saddle converged", "neighbours_at_the_top_Å": "O 2.07, O 2.10, O 2.30, O 2.44", "next_site_eV": 0.07, "neighbours_there_Å": "O 2.01, O 2.18, O 2.22", "guest_moves_Å": 0.0, "film's_largest_move_Å": 0.9}, {"top_eV": 3.18, "neighbours_at_the_top_Å": "O 1.92, O 2.30", "next_site_eV": 2.17, "neighbours_there_Å": "O 2.08, O 2.19, O 2.22, O 2.41", "guest_moves_Å": 3.2, "film's_largest_move_Å": 2.7, "lesser_sites_passed": 3}, {"top_eV": 3.71, "neighbours_at_the_top_Å": "O 2.00, O 2.08, O 2.71", "next_site_eV": 2.26, "neighbours_there_Å": "O 2.03, O 2.06, O 2.23", "guest_moves_Å": 3.8, "film's_largest_move_Å": 3.5, "lesser_sites_passed": 7}, {"top_eV": 3.94, "top_is": "the highest point of a pull or a band, as no saddle converged", "neighbours_at_the_top_Å": "O 2.02, O 2.21, O 2.22", "next_site_eV": 1.64, "neighbours_there_Å": "O 2.04, O 2.11, O 2.52", "guest_moves_Å": 2.4, "film's_largest_move_Å": 3.4, "lesser_sites_passed": 4}, {"top_eV": 2.63, "neighbours_at_the_top_Å": "O 2.02, O 2.29, O 2.42, O 2.46", "next_site_eV": 1.47, "neighbours_there_Å": "O 2.05, O 2.09, O 2.30, O 2.61", "guest_moves_Å": 1.4, "film's_largest_move_Å": 1.9, "lesser_sites_passed": 1}, {"top_eV": 3.77, "neighbours_at_the_top_Å": "O 1.98, O 2.20, O 2.61", "next_site_eV": 3.23, "neighbours_there_Å": "O 2.03, O 2.25, O 2.27", "guest_moves_Å": 4.5, "film's_largest_move_Å": 1.7, "lesser_sites_passed": 1}], "film's_bonds_changed_at_the_end": {"broken": {"Ge–O": 2}, "made": {"Ge–O": 2, "Ge–Ge": 1}}, "lasting_change_in_the_film_eV": 2.8}}, "cell 2": {"search": "15 paths that a learned potential proposed, 328 pulls (54 of them drawing together atoms of the film that had lost a bond) and 16 bands met 215 sites and 57 converged saddles, in 17,198 force calls, of which the last 7,345 gained little or nothing.", "barrier_eV": {"r²SCAN": 2.8, "r²SCAN+rVV10": 2.77, "PBEsol": 2.87, "HSE06": 2.75, "DD-PBE0": 2.57}, "r²SCAN": {"lowest_site": {"film's_bonds_changed": {"broken": {"Ge–O": 1}}, "neighbours_Å": "O 2.05, O 2.17, O 2.24, O 2.67", "guest's_Bader_charge_e": 2.0, "cell's_moment_μB": 0, "highest_filled_level": {"over_the_film's_valence_edge_eV": 0.33, "share_on_the_guest": 0.02}, "film's_strain_energy_eV": 5.69, "atoms_within_3.6_Å_of_the_guest_xyz": "O 0.59 1.63 1.08; O 0.68 -1.37 1.53; O -1.62 -0.30 1.52; O 2.54 -0.80 -0.08; O -2.44 1.97 0.31; O 1.79 -0.73 -2.65; Ge 2.40 -1.78 1.40; Ge -2.43 1.23 1.90; Ge -0.73 -1.46 2.99; Ge 0.82 3.33 0.70"}, "highest_top": {"distance_from_the_lowest_site_Å": 5.2, "film's_bonds_changed_since_then": {"made": {"Ge–O": 1}}, "neighbours_Å": "O 2.39, O 2.57, O 2.61", "guest's_Bader_charge_e": 0.86, "cell's_moment_μB": 0.0, "guest's_Hirshfeld_moment_μB": 0.07, "highest_filled_level": {"over_the_film's_valence_edge_eV": 2.91, "share_on_the_guest": 0.67}, "film's_strain_energy_eV": 0.81, "atoms_within_3.6_Å_of_the_guest_xyz": "O -0.60 1.99 -1.18; O 2.00 -0.09 -1.61; O -1.86 1.37 1.23; O 2.69 -0.39 1.02; Ge -1.54 2.74 0.16; Ge 3.33 -0.73 -0.56; O 1.69 3.02 -0.36"}, "hops": [{"top_eV": 2.21, "neighbours_at_the_top_Å": "O 2.05, O 2.10, Ge 2.95", "next_site_eV": 1.29, "neighbours_there_Å": "O 2.06, O 2.39, Ge 2.73", "guest_moves_Å": 1.0, "film's_largest_move_Å": 1.4}, {"top_eV": 2.46, "neighbours_at_the_top_Å": "O 2.43, O 2.43, O 2.65", "next_site_eV": 1.61, "neighbours_there_Å": "O 2.07, O 2.28, Ge 2.76", "guest_moves_Å": 3.5, "film's_largest_move_Å": 1.2, "lesser_sites_passed": 2}, {"top_eV": 2.8, "neighbours_at_the_top_Å": "O 2.39, O 2.57, O 2.61", "next_site_eV": 2.34, "neighbours_there_Å": "O 2.31, O 2.40", "guest_moves_Å": 3.2, "film's_largest_move_Å": 1.1, "lesser_sites_passed": 2}, {"top_eV": 2.76, "neighbours_at_the_top_Å": "O 2.28, O 2.43, O 2.70", "next_site_eV": 1.3, "neighbours_there_Å": "O 2.09, O 2.41, Ge 2.77", "guest_moves_Å": 2.8, "film's_largest_move_Å": 1.7, "lesser_sites_passed": 1}, {"top_eV": 2.64, "neighbours_at_the_top_Å": "O 2.33, O 2.34, O 2.51, O 2.67", "next_site_eV": 1.93, "neighbours_there_Å": "O 2.07, O 2.40, O 2.42, O 2.73, Ge 2.83", "guest_moves_Å": 1.9, "film's_largest_move_Å": 2.0}], "film's_bonds_changed_at_the_end": {"broken": {"Ge–O": 1}, "made": {"Ge–O": 1}}, "lasting_change_in_the_film_eV": 0.22}}}, "doubts": ["Some of these results are doubtful; see the notes after them."], "notes_on_the_results": {"doubts": ["The highest top in cell 1 is the highest point of a pull or a band, as no saddle converged, so it's rough.", "In cell 1 the guest leaves the film damaged, so a lower way probably exists, which may be a collective one."]}, "run_times": ["further relaxations at one charge, in r²SCAN at the searches' cutoff, in our DFT code, 2 runs (109 atoms): 92 to 93 s each on one H100.", "a stretch of the search for hops, in r²SCAN at the searches' cutoff, in our DFT code, 4 runs (109 atoms): 491 to 1,980 s each on one H100.", "searches for saddles and their ends with a learned potential, and not DFT, 4 runs (109 atoms): 418 to 712 s each on one shared H100.", "saddles from proposed paths, in r²SCAN at the searches' cutoff, in our DFT code, 2 runs (109 atoms): 240 to 426 s each on one H100.", "single points in r²SCAN, with the search for lower states, in our DFT code, 8 runs (108 to 109 atoms): 87 to 2,208 s each on 8 vCPUs (AMD EPYC 9755).", "single points in r²SCAN, then r²SCAN+rVV10, then PBEsol, with the search for lower states, in our DFT code, 6 runs (109 atoms): 242 to 709 s each on 8 vCPUs (AMD EPYC 9755).", "single points in HSE06, then DD-PBE0, with the search for lower states, in our DFT code, 6 runs (109 atoms): 31 to 48 s each on one H100.", "relaxations of the film with the guest taken out, in r²SCAN at the searches' cutoff, in our DFT code, 2 runs (108 atoms): 502 to 681 s each on 4 vCPUs (AMD EPYC 9755)."]}